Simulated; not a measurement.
{"step": "SiICH3* → CH3* + SiI*", "face": "TiSi(210)", "about": "Part of a network of reactions for the thermal atomic layer deposition of TiSi on itself. The slab was cut from the crystal at rev-vdW-DF2's lattice (a = 6.520, b = 3.632, c = 4.994 Å), and is 8.2 Å thick, with its lowest 56% of atoms held and Si outermost. In rev-vdW-DF2 it had the lowest surface energy of 38 endings of 9 low-index faces that aren't polar, each in its smallest cell, at chemical potentials midway between those of the film's equilibria with its two neighbouring solids. In rev-vdW-DF2's tests of this slab with Cl, CO and an adatom, a finer k-mesh than the energies' moved an energy of adsorption by up to 0.005 eV (0.3%), a wider cell (where the site was the same) by 0.006 eV (0.4%), and more held layers by 0.03 eV (1.6%), where the percentages are of those energies' mean size.", "method": "Plane-wave PAW DFT in our DFT code. rev-vdW-DF2 made the structures and vibrations, from starts that learned potentials proposed, and r²SCAN+rVV10, optB88-vdW and RPBE are single points on those structures. optB88-vdW is close kin to rev-vdW-DF2, so their agreement shows little, and RPBE has no dispersion, so it binds large fragments too weakly. A star marks what is adsorbed. Each fragment is alone in its cell on a clean face, where a film that grows is crowded and rough. Energies are electronic, with no zero-point energy unless they say so. The slab is Ti32Si32, with its lowest 36 atoms held, in a cell of 0.97 nm² by 25 Å, with a dipole correction. Its k-mesh is 2×2 shifted for structures and 3×3 shifted for energies, which are extrapolated from a Gaussian smearing of 0.2 eV. Each energy had a search for lower electronic states. rev-vdW-DF2's also tested for a magnet, and the other methods have spin only where it found one. Wavenumbers are with the slab held still, so by the reduced mass the stretch of a bond to one of its atoms is too low, by up to about half where that atom is much the lighter. Reactants and products are each at their lowest found, and apart, from runs that aren't among those timed here. Atoms count as bonded within 1.22 times the sum of their covalent radii plus 0.1 Å, and hollows of different stacking aren't told apart.", "search": "The learned potential PET-MAD began 18 scans and 40 guesses with the bonds half made, and refined the lowest, which it also tried at 24 other places. Another learned potential climbed from 32 copies of the lowest tops. DFT tried 3 of the lowest paths, and a lower one may exist. Moves between sites and conformers are taken to be faster than the step. One calculator jumped between all these structures, which is the likely cause of any warning on its trajectory's energy.", "known_errors": ["Against 15 barriers of small molecules on Ru, Rh, Ir and NiAl, derived from measurements (three are those of functionals that match molecular beams, one of them RPBE), the mean absolute error was 0.41 eV (46% of the mean size) in rev-vdW-DF2, 0.50 (55%) in r²SCAN+rVV10, 0.35 (39%) in optB88-vdW and 0.16 (18%) in RPBE. On average rev-vdW-DF2 put the 7 from the gas 0.56 eV (77%) too low, the 5 splittings on the surface 0.29 eV (31%) too low and the 3 recombinations 0.28 eV (22%) too high. In rev-vdW-DF2, 29 differences between them of over 0.2 eV (0.87 on average) were 58% off, and 86% had the right sign. So rev-vdW-DF2 missed our pass mark (0.2 eV and 25%, with differences under 50% off and 85% right in sign). RPBE met it. Trends between faces are barely tested. No measured case had a halogen, a precursor or a large ligand, or was on Mo or a silicide.", "A random 162 steps were searched again on PET-MAD alone, about three times as hard and from another seed. In rev-vdW-DF2 its top was over 0.1 eV lower (about 14% of a typical barrier) in 24, and that much higher in 11. Only 10 of the lower ones were converged saddles that lead to the products, and those were at most 0.5 eV lower.", "As a test of the program alone, VASP made r²SCAN+rVV10 single points on the same structures for 1099 steps of smaller fragments without spin. Its barriers differed from our DFT code's by a mean 0.004 eV (0.6% of their mean size), and by at most 0.03."], "outcome": "The top is a saddle that was converged on DFT's forces, with a negative curvature along its mode. DFT relaxations from its two sides gave the structures before and after it. Those could stop at 0.05 eV/Å, so either may be a shelf and no true minimum.", "top_above_the_reactants_eV": {"rev-vdW-DF2": 1.19, "r²SCAN+rVV10": 1.36, "optB88-vdW": 1.19, "RPBE": 1.37, "range": "0.18 eV, 14% of their mean size (0.17 eV without RPBE)"}, "reaction_energy_eV": {"rev-vdW-DF2": 0.6, "r²SCAN+rVV10": 0.74, "optB88-vdW": 0.7, "RPBE": 0.92, "range": "0.32 eV, 43% of their mean size (0.14 eV without RPBE)", "signs": "agree"}, "rates": {"about": "By transition-state theory, at kT/h over the highest in free energy of the top and the two sides, with no tunnelling, diffusion or count of equivalent paths. Where two fragments meet, a constant is per site, and is to be multiplied by both coverages. The adsorbate's atoms vibrate harmonically on a rigid slab, with imaginary modes and those under 50 cm⁻¹ raised to that, which understates the entropy of what is loosely bound.", "°C": [200, 300, 400], "forward": {"rev-vdW-DF2_zero_point_change_to_the_top_eV": -0.08, "rev-vdW-DF2_prefactor_over_the_top_at_300_°C_per_s": "6.3e+12", "log10_rate_constant_per_s": {"rev-vdW-DF2": [0.9, 3.0, 4.5], "r²SCAN+rVV10": [-1.0, 1.5, 3.2], "optB88-vdW": [0.8, 3.0, 4.5], "RPBE": [-1.1, 1.4, 3.1], "range": [2.0, 1.6, 1.4], "range_without_RPBE": [1.9, 1.5, 1.3]}}, "backward": {"rev-vdW-DF2_zero_point_change_to_the_top_eV": -0.04, "rev-vdW-DF2_prefactor_over_the_top_at_300_°C_per_s": "2.0e+13", "log10_rate_constant_per_s": {"rev-vdW-DF2": [7.4, 8.5, 9.3], "r²SCAN+rVV10": [7.0, 8.2, 9.0], "optB88-vdW": [8.4, 9.3, 10.0], "RPBE": [8.9, 9.7, 10.3], "range": [1.9, 1.5, 1.3], "range_without_RPBE": [1.4, 1.1, 1.0]}}}, "in_rev-vdW-DF2": {"apart": {"SiICH3*": "Si to 1 Si and 2 Ti; I to 1 Ti", "CH3*": "C to 1 Si and 2 Ti; H to 1 Ti", "SiI*": "Si to 1 Si and 2 Ti; I to 1 Ti"}, "along_the_path": {"before": {"eV_against_the_top_on_the_structures_mesh": -1.11, "parting_C1–Si5_Å": 1.93, "bonded": "H to 1 Ti; Si to 2 Si and 2 Ti; I to 1 Ti"}, "top": {"eV_against_the_top_on_the_structures_mesh": 0.0, "parting_C1–Si5_Å": 2.94, "bonded": "C to 1 Ti; Si to 1 Si and 3 Ti; I to 1 Ti"}, "after": {"eV_against_the_top_on_the_structures_mesh": -0.04, "parting_C1–Si5_Å": 3.3, "bonded": "C to 1 Ti; Si to 1 Si and 3 Ti; I to 1 Ti"}}, "at_the_top": {"bonds_to_the_slab_Å": {"C1–Ti(s)": [2.18], "Si5–Ti(s)": [2.47, 2.79, 3.05], "Si5–Si(s)": [2.48], "I6–Ti(s)": [2.87]}, "own_bonds_Å": {"C1–H2": 1.1, "C1–H3": 1.11, "C1–H4": 1.1, "Si5–I6": 2.63}, "bader_charge_e": -0.82, "bader_charges_e": {"C1": -0.44, "H2": -0.0, "H3": -0.01, "H4": 0.0, "Si5": 0.04, "I6": -0.41}, "work_function_eV": {"clean": 4.59, "with_it": 4.67}, "d_band_centre_of_the_bonded_atoms_when_clean_eV": 1.03, "largest_move_of_a_slab_atom_Å": 0.39, "wavenumbers_cm-1": "106i 36 54 86 113 145 184 195 305 326 450 538 1087 1351 1373 2866 2979 3024", "structure_Å": "C1 0.00 0.00 2.11; H2 -0.96 -0.14 2.63; H3 0.49 -0.99 2.01; H4 0.66 0.63 2.73; Si5 -0.79 2.71 1.27; I6 -2.76 3.94 2.50; Ti(s) -0.30 0.28 -0.03; Si(s) -2.05 2.26 -0.82; Ti(s) 0.32 3.44 -0.82; Ti(s) -2.55 4.66 -0.27"}}, "run_times": ["a search for a fragment's poses with the learned potential PET-MAD (70 atoms): 327 s on 16 vCPUs (AMD EPYC).", "a search for a step's saddles with the learned potential PET-MAD (70 atoms): 1,332 s on 16 vCPUs (Intel Xeon).", "rev-vdW-DF2 search for a saddle and its ends in our DFT code, with the learned potential PET-MAD choosing the steps, 2 runs (70 atoms): 415 to 721 s each on 16 vCPUs (AMD EPYC, Intel Xeon).", "rev-vdW-DF2 relaxation of a slab in our DFT code (64 atoms): 52 s on 16 vCPUs (Intel Xeon).", "rev-vdW-DF2 single point on a slab in our DFT code, with a search for lower electronic states, 3 runs (64 to 70 atoms): 60 to 227 s each on 16 vCPUs (AMD EPYC, Intel Xeon).", "r²SCAN+rVV10 single point on a slab in our DFT code, with a search for lower electronic states, 2 runs (64 to 70 atoms): 223 to 346 s each on 16 vCPUs (Intel Xeon).", "optB88-vdW single point on a slab in our DFT code, with a search for lower electronic states, 2 runs (64 to 70 atoms): 48 to 72 s each on 16 vCPUs (Intel Xeon).", "RPBE single point on a slab in our DFT code, with a search for lower electronic states, 2 runs (64 to 70 atoms): 32 to 51 s each on 16 vCPUs (AMD EPYC, Intel Xeon).", "searches for saddles and their ends with a learned potential, and not DFT (70 atoms): 34 s on one shared H100.", "rev-vdW-DF2 force constants of an adsorbate by finite differences in our DFT code (70 atoms): 1,141 s on 16 vCPUs (Intel Xeon)."]}